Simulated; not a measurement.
{"formula": "Na2Ta4O11", "space_group": "R-3c", "property": "relaxed structure and ground state", "method": {"name": "BLYP", "program": "dft", "in_general": "The crystal is relaxed with density functional theory in a plane-wave PAW code, using BLYP, a GGA functional, with spin. DFT starts from a learned potential's guess (PET-MAD or PET-OMat) where that lies near the starting structure, and from the starting structure too where the guess goes far. A few collinear magnetic orders are tried wherever a moment survives, and the relaxation keeps the starting symmetry unless such an order lowers it. All this is at 0 K, for perfectly ordered crystals, without zero-point energy, spin–orbit coupling, a Hubbard U or long-range dispersion forces."}, "structure": {"cell": {"a": 6.332, "c": 37.224}, "sites": [["Na", "12c", 0, 0, 0.1637], ["Ta", "6b", 0, 0, 0], ["Ta", "18e", 0.3588, 0, 0.25], ["O", "12c", 0, 0, 0.0934], ["O", "18e", 0.7565, 0, 0.25], ["O", "36f", 0.0329, 0.2761, 0.5309]], "relaxed_in": "BLYP", "starting_structure": "a measured one from the Crystallography Open Database", "before_relaxation": {"space_group": "R-3c", "cell": {"a": 6.198, "c": 36.56}, "sites": [["Na", "12c", 0, 0, 0.1676], ["Ta", "6b", 0, 0, 0], ["Ta", "18e", 0.3661, 0, 0.25], ["O", "12c", 0, 0, 0.0939], ["O", "18e", 0.75, 0, 0.25], ["O", "36f", 0.0327, 0.2723, 0.5309]]}}, "values": {"volume_Å3_per_atom": 12.67, "density_g_per_cm3": 7.29, "formation_energy_eV_per_atom": -2.889, "band_gap_eV": 3.43, "least_direct_gap_eV": 3.53, "magnetic_order": "none"}, "measured": ["Measured at 293 K: a = 6.198 Å and c = 36.560 Å (Revue de Chimie Minerale 22, 817, 1985; COD 1518102). The relaxed volume is 6.3% larger. In the measured cell, the relaxed fractional coordinates put every atom within 0.15 Å of its measured place."], "notes_on_the_results": {"notes": ["Relaxed Na₂Ta₄O₁₁: space group R-3c, 34 atoms in the primitive cell, 12.67 Å³ per atom, 7.29 g/cm³", "Neighbours: Na has 7 O (3 at 2.47, 1 at 2.62 and 3 at 2.82 Å). Ta1 has 6 O at 2.01 Å [TaO₆ octahedron]. Ta2 has 7 O (6 at 1.99 to 2.07 and 1 at 2.52 Å) [TaO₇ pentagonal bipyramid]. O1 has 3 Ta at 2.07 Å and 1 Na at 2.62 Å. O2 has 3 Ta (2 at 2.01 and 1 at 2.52 Å, the nearest two 157° apart). O3 has 2 Ta at 1.99 and 2.01 Å (136° apart) and 2 Na at 2.47 and 2.82 Å. The shortest Ta–Ta distance is 3.52 Å, Na–Ta 3.62 Å and Na–Na 3.66 Å.", "Formation energy: −2.889 eV per atom, from bcc Na (space group Im-3m), bcc Ta (space group Im-3m) and O₂ molecules.", "Magnetism: no moments survive from a start with parallel spins.", "Band gap (BLYP): 3.43 eV, indirect, from Γ to the zone-boundary point k = (0, 0.5, 1). The least direct gap is 3.53 eV, at the zone-boundary point k = (0, 0.5, 1). Here k is in the reciprocal axes of the conventional cell."]}, "run_times": {"this_calculation": ["The learned potential PET-MAD, first guess at the structure, which DFT may not use (34 atoms): 15 s on 4 vCPUs (AMD EPYC).", "BLYP single point, 2 runs (34 atoms): 17 s (100 k-points) and 21 s (32 k-points, spin-polarised) on 4 vCPUs (Intel Xeon).", "BLYP relaxation (34 atoms, 32 k-points, 7 steps): 12 s on 16 vCPUs (Intel Xeon).", "BLYP single point with band energies (34 atoms, 25 k-points, bands at 39 k-points): 6 s on 16 vCPUs (AMD EPYC).", "BLYP single point with band energies (34 atoms, 25 k-points, bands at 21 k-points): 20 s on 4 vCPUs (Intel Xeon).", "Together these used 9.7 vCPU-minutes."]}}